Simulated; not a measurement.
{"material": "amorphous Hf₅₃Si₄₇ oxide", "nominal_atomic_percent": {"Hf": 17.67, "O": 66.67, "Si": 15.67}, "how_its_cells_were_made": "The learned potential PET-MAD-S 1.6 cooled 6 melts of about 102 atoms (starting temperature 4100 to 4500 K) at 91 to 99 K/ps, with its pressure corrected to DFT's, to 45% of their starting temperature, and then to 300 K in a few ps. VASP, in r²SCAN+rVV10 without spin, then relaxed each glass's atoms and volume at 0 K. Springs kept the hot anions from pairing. So fast a quench leaves more disorder than a real glass has, and the composition may really crystallise or unmix.", "cell": "Number 1 of 6. One cell's values scatter about the glass's.", "atoms_in_the_cell": {"Hf": 18, "O": 68, "Si": 16}, "structure": {"method": "A learned potential's quench, last relaxed in r²SCAN+rVV10 by our DFT code.", "cubic_cell_side_angstrom": 10.828, "positions_angstrom": {"Hf": [[10.17, 7.55, 3.27], [0.95, 4.47, 4.59], [0.82, 1.88, 7.47], [2.41, 9.91, 6.72], [9.72, 4.41, 8.52], [6.32, 3.71, 2.8], [2.32, 3.58, 10.2], [6.42, 0.16, 6.99], [8.0, 8.2, 5.74], [2.36, 7.18, 5.34], [5.72, 1.86, 10.11], [9.03, 4.14, 0.81], [6.21, 4.06, 6.81], [6.6, 10.74, 1.63], [8.56, 2.52, 5.77], [5.68, 8.82, 9.97], [4.82, 9.34, 4.48], [6.37, 5.3, 10.14]], "O": [[9.54, 2.53, 1.86], [0.85, 0.62, 2.49], [3.08, 1.73, 2.26], [6.48, 7.16, 6.44], [6.88, 3.92, 0.73], [8.14, 4.3, 7.08], [7.62, 1.15, 0.21], [2.2, 5.37, 6.31], [6.3, 9.45, 8.22], [0.09, 5.93, 2.27], [0.39, 10.24, 0.24], [8.52, 0.36, 6.2], [4.53, 10.37, 6.19], [3.06, 5.0, 8.85], [4.7, 5.57, 6.85], [4.0, 3.33, 6.87], [1.11, 3.24, 3.11], [7.32, 9.21, 0.39], [4.2, 2.98, 10.56], [2.66, 9.18, 4.86], [2.56, 2.13, 8.68], [10.5, 6.14, 7.93], [6.6, 2.2, 6.25], [3.64, 7.24, 1.82], [0.5, 6.67, 4.74], [9.27, 8.3, 7.15], [8.59, 6.68, 4.55], [6.67, 9.63, 5.3], [10.6, 5.11, 10.74], [3.81, 7.96, 6.98], [1.38, 10.61, 8.5], [8.35, 0.12, 2.52], [0.39, 10.82, 6.15], [9.86, 1.25, 4.34], [5.6, 6.9, 8.88], [4.94, 0.08, 3.2], [1.09, 3.09, 5.94], [8.59, 7.51, 2.01], [0.66, 3.52, 8.77], [9.77, 0.36, 9.25], [2.23, 4.95, 0.84], [8.19, 4.86, 2.64], [6.04, 3.84, 8.8], [5.7, 1.88, 1.73], [7.35, 1.26, 8.63], [9.73, 2.47, 7.35], [1.24, 2.35, 0.54], [2.68, 1.09, 6.51], [2.65, 5.65, 3.8], [5.14, 5.28, 2.66], [1.43, 7.35, 0.4], [7.74, 2.36, 3.72], [0.42, 8.92, 2.56], [10.71, 8.57, 9.18], [6.95, 4.55, 4.8], [1.19, 8.15, 6.92], [5.32, 10.75, 10.72], [6.28, 7.01, 0.54], [3.77, 8.38, 10.26], [6.26, 8.81, 2.61], [9.64, 4.22, 4.79], [4.89, 2.76, 3.92], [9.08, 2.89, 9.96], [8.25, 5.34, 9.84], [4.36, 7.32, 4.3], [4.93, 1.19, 8.2], [2.6, 9.58, 1.42], [9.52, 9.26, 4.63]], "Si": [[10.66, 7.73, 7.79], [0.18, 10.12, 9.5], [2.85, 8.11, 0.72], [9.85, 10.7, 5.32], [5.15, 7.11, 7.32], [3.3, 4.79, 7.32], [7.18, 7.98, 1.51], [8.95, 1.53, 2.97], [1.08, 10.08, 1.68], [1.5, 2.07, 2.08], [3.64, 1.88, 7.54], [4.5, 1.62, 2.88], [3.97, 6.28, 3.06], [8.38, 5.11, 4.24], [0.91, 5.86, 0.85], [8.56, 1.34, 9.71]]}}, "density": {"method": "The volume that VASP's r²SCAN+rVV10 gave after the learned potential's quench.", "known_error": "It was 4% from the measured density (root mean square) in 45 oxide glasses and dense films.", "g_per_cm3": 6.21}, "thermal_conductivity": {"method": "Calculated by the harmonic theory of Allen and Feldman, in r²SCAN+rVV10 without spin, by our plane-wave PAW DFT code. That relaxed the cell's atoms again at its volume, to 0.003 eV/Å, and found its force constants by perturbation theory, at 500 eV and Γ. They were interpolated to 4×4×4 wavevectors, with the long-ranged forces of the Born charges. A mode's diffusivity sums its couplings to the others by the heat flux, and we gave that sum's delta function a Gaussian's standard deviation of 1.3 meV, which is four spacings of the lower half of the modes. The modes have Bose–Einstein statistics, and the structure is frozen at every temperature. Anharmonicity, the long free paths of sound waves, any electrons' heat and a film's interfaces are left out.", "known_error": "It usually reads low, and it failed its check on films. For about 55 bulk oxide glasses at room temperature, it gave a median 0.8 of the measured value, and 0.65 to 1.1 for eight in ten. About a quarter of those were measured as diffusivities, which we multiplied by our own heat capacities. For 19 oxide and nitride films the median was 0.8 too, but that range was 0.5 to 1.6, and it predicted the changes between one laboratory's films no better than assuming none. In–Zn and In–Ga–Zn oxides read 0.45 to 0.75, and no oxide of Hf or Zr could be checked. Other temperatures are nearly unchecked, and the cold values can be much lower still, as Si₃N₄'s was at 100 K.", "at_300_k_w_per_m_k": 0.654, "along_x_y_and_z_at_300_k_w_per_m_k": [0.68, 0.683, 0.599], "by_temperature_w_per_m_k": {"100 K": 0.328, "150 K": 0.451, "200 K": 0.54, "250 K": 0.605, "300 K": 0.654, "400 K": 0.72, "500 K": 0.761, "600 K": 0.787}}, "dielectric_response": {"method": "Perturbation theory in r²SCAN+rVV10 by our DFT code, on a shifted 2×2×2 mesh, with the ions' part from the harmonic modes at Γ. One soft mode can dominate that part in a cell.", "known_error": "These weren't themselves checked against measurements. In 356 oxide cells both constants were a median 2% above those of a method in VASP, whose static constant erred by about 25% against measured oxides. That one was 1.6 to 1.8 times too high for five of nine films with much La or Zr, and only 0.4 to 0.6 of the four highest measured constants, those of Nb₂O₅, SrTa₂O₆, LaLuO₃ and a bismuth borate.", "electronic_dielectric_constant": 3.39, "static_dielectric_constant": 12.4, "mean_born_charges_e": {"Hf": 4.77, "O": -2.09, "Si": 3.53}}, "run_times": ["r²SCAN+rVV10 relaxation, perturbation theory with a field and Allen–Feldman sums in our DFT code (102 atoms): 737 s on 16 vCPUs (AMD EPYC)."]}